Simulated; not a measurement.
{"material": "amorphous Hf₅₆Zr₂₀La₁₉Y₅ oxide", "family": "amorphous high-κ oxides", "design": {"base": "Hf", "second": "Y", "second_percent": 5, "third": "Zr", "third_percent": 20, "fourth": "La", "fourth_percent": 19, "nitrogen": 0}, "nominal_atomic_percent": {"Hf": 19.44, "La": 6.6, "O": 65.28, "Y": 1.74, "Zr": 6.94}, "method": "One cell of this glass, which learned potentials quenched from the melt and DFT then relaxed. One cell's values scatter about the glass's. Springs kept the hot anions from pairing. So fast a quench leaves more disorder than a real glass has, and the composition may really crystallise or unmix. VASP then calculated the cells in r²SCAN+rVV10 at one k-point, without spin. A cell counts as relaxed if no force is over 0.15 eV/Å. A learned potential proposes how the ions follow a strain or a field, and directions in which it slides are pinned. That can leave one cell's modulus a fifth too high. The moduli are Voigt's averages, an upper bound. Neighbours are counted within 1.32 times the cation's usual distance to its three nearest anions, and their means are over the cations. The mean bond length averages each kind of bond's median. The formation energy is from the elements' crystals and molecules, whose runs had their own cutoff and k-meshes, with no correction. The electrons' responses are plain r²SCAN's. The spectrum is of independent electrons on a finer mesh, with the empty bands raised by HSE06's shift. Tauc's line is fitted where α is 30,000 to 200,000 per cm, and no gap is given where it ends well below the cells' lowest transitions. The index is at 633 nm, from ε∞ in a finite field, with that spectrum's dispersion.", "check_against_measurements": {"summary": "Against measurements on dense films and bulk glasses of oxides and oxynitrides, this method's mean error, and its root-mean-square error in a change, were: density 1% low and 5% (45 cases); Young's modulus 18% low and 21% (29 cases); index 1% high and 3% (34 cases); dielectric constant κ 3% low and 37% (76 cases); Tauc gap 13% low and 23% (31 cases, and 1 with no value). Over amorphous materials of all sorts, they were 1% high and 2% for 50 bond lengths, and 1% high and 13% for 53 coordination numbers. No formation energy or thermal conductivity was compared.", "properties": {"density": {"bar": "met", "least_change_taken_as_resolved": "12%"}, "Young's modulus": {"bar": "missed, with an error in a change of 21% (23% among films), against a bar of 11% and 64% for predicting no change", "least_change_taken_as_resolved": "26%"}, "refractive index": {"bar": "missed, with an error in a change of 4.1% among films, against a bar of 3.5% and 19% for predicting no change", "least_change_taken_as_resolved": "7%"}, "dielectric constant κ": {"bar": "missed, with an error in a change of 37% (45% among films), against a bar of 15% and 90% for predicting no change", "least_change_taken_as_resolved": "57%"}, "Tauc gap": {"bar": "missed, with an error in a change of 23%, against a bar of 9% and 39% for predicting no change", "least_change_taken_as_resolved": "26%"}, "mean bond length": {"bar": "missed, with an error in a change of 2.7% among films, against a bar of 2% and 22% for predicting no change", "least_change_taken_as_resolved": "4%"}, "mean coordination number": {"bar": "missed, with an error in a change of 13% (15% among films), against a bar of 10% and 69% for predicting no change", "least_change_taken_as_resolved": "17%"}}}, "atoms_in_the_cell": {"Hf": 19, "La": 6, "O": 64, "Y": 2, "Zr": 7}, "density_g_per_cm3": 7.945, "youngs_modulus_gpa": 131.57, "mean_coordination": 6.588, "mean_bond_length_angstrom": 2.204, "formation_energy_ev_per_atom": -3.721, "static_dielectric_constant": 21.227, "refractive_index": 2.12, "tauc_gap_ev": 5.009, "bulk_modulus_gpa": 110.124, "shear_modulus_gpa": 50.57, "electronic_dielectric_constant": 4.358, "hse06_gap_between_levels_at_gamma_ev": 4.549, "failures": [], "structure_from_the_learned_potential": {"cubic_cell_side_angstrom": 10.893, "positions_angstrom": {"Hf": [[5.006, 5.966, 6.555], [1.18, 6.615, 3.89], [0.878, 9.839, 2.399], [10.341, 10.08, 10.369], [8.236, 2.145, 5.472], [10.226, 9.602, 5.84], [8.377, 1.723, 9.867], [10.609, 1.759, 7.713], [2.957, 8.84, 5.374], [0.546, 4.184, 9.76], [1.333, 1.228, 4.862], [8.128, 4.624, 0.655], [5.263, 7.905, 3.724], [5.491, 10.394, 9.295], [3.586, 5.06, 9.954], [4.928, 5.237, 2.348], [2.213, 3.693, 2.16], [4.081, 0.304, 2.889], [8.711, 7.983, 8.235]], "La": [[8.253, 0.24, 2.513], [6.617, 9.958, 5.947], [5.421, 2.88, 8.207], [8.205, 6.492, 4.48], [1.221, 7.536, 8.262], [8.472, 4.771, 7.782]], "O": [[9.016, 4.667, 2.476], [0.772, 0.134, 6.577], [6.551, 3.226, 6.106], [3.136, 7.302, 4.082], [5.797, 0.621, 1.892], [2.239, 10.356, 4.075], [3.615, 1.596, 4.352], [0.897, 4.982, 5.089], [8.912, 4.257, 5.261], [7.946, 6.66, 1.185], [9.572, 0.322, 8.854], [1.542, 9.026, 10.27], [10.579, 2.244, 5.614], [4.164, 4.087, 6.105], [0.633, 0.34, 0.89], [5.068, 9.195, 10.798], [10.106, 2.656, 9.754], [2.795, 9.36, 7.313], [8.717, 0.135, 5.796], [8.595, 2.25, 7.557], [5.725, 5.958, 4.137], [4.854, 7.311, 1.856], [3.336, 5.081, 1.118], [7.779, 2.527, 0.936], [2.799, 6.188, 6.931], [0.224, 3.825, 7.745], [1.565, 7.909, 1.997], [3.483, 1.942, 1.621], [10.483, 9.109, 7.791], [5.849, 3.396, 2.74], [9.612, 8.267, 10.086], [6.506, 1.21, 4.62], [2.307, 2.088, 6.539], [2.92, 10.231, 1.507], [1.602, 5.914, 10.024], [5.043, 5.23, 8.44], [10.075, 9.259, 1.543], [6.903, 9.328, 8.349], [1.006, 2.464, 3.285], [6.027, 4.947, 0.652], [10.688, 10.611, 3.957], [10.218, 7.181, 3.488], [9.997, 6.489, 7.799], [7.429, 3.619, 9.595], [7.07, 8.647, 3.804], [0.99, 8.209, 5.385], [3.993, 7.049, 10.086], [8.983, 2.126, 3.556], [4.866, 7.946, 5.919], [3.586, 4.215, 3.529], [4.845, 0.436, 7.474], [3.575, 0.29, 9.67], [1.281, 1.118, 9.067], [9.869, 5.165, 10.656], [6.977, 6.121, 6.517], [4.457, 3.131, 10.326], [6.317, 1.172, 9.905], [7.587, 6.625, 9.183], [1.562, 3.099, 0.269], [2.549, 3.916, 8.655], [8.618, 8.385, 6.112], [0.799, 5.086, 2.5], [4.619, 9.77, 4.246], [8.706, 0.159, 0.281]], "Y": [[10.109, 7.04, 1.164], [6.258, 7.225, 10.729]], "Zr": [[2.096, 4.29, 6.666], [5.137, 2.92, 4.611], [5.724, 2.419, 0.858], [2.275, 1.147, 0.072], [10.238, 3.761, 3.798], [3.08, 8.33, 0.451], [2.699, 0.409, 7.764]]}}, "structure_relaxed_by_dft": {"cubic_cell_side_angstrom": 10.822, "positions_angstrom": {"Hf": [[5.034, 5.931, 6.492], [1.21, 6.558, 3.894], [0.855, 9.745, 2.388], [10.244, 9.952, 10.283], [8.185, 2.121, 5.391], [10.163, 9.502, 5.847], [8.326, 1.706, 9.822], [10.539, 1.736, 7.655], [2.96, 8.776, 5.378], [0.586, 4.173, 9.677], [1.281, 1.222, 4.821], [7.984, 4.737, 0.407], [5.252, 7.899, 3.695], [5.421, 10.302, 9.256], [3.655, 5.052, 9.902], [4.906, 5.256, 2.293], [2.208, 3.679, 2.144], [4.024, 0.311, 2.894], [8.629, 7.784, 8.218]], "La": [[8.239, 0.039, 2.555], [6.573, 9.882, 5.965], [5.407, 2.851, 8.137], [8.164, 6.471, 4.452], [1.251, 7.5, 8.221], [8.505, 4.647, 7.657]], "O": [[8.956, 4.701, 2.301], [0.761, 0.095, 6.557], [6.549, 3.322, 6.033], [3.149, 7.276, 4.052], [5.761, 0.584, 1.919], [2.22, 10.283, 4.064], [3.563, 1.63, 4.331], [0.914, 4.902, 5.026], [8.859, 4.233, 5.136], [7.824, 6.692, 1.23], [9.499, 0.324, 8.809], [1.492, 8.99, 10.236], [10.459, 2.184, 5.565], [4.149, 4.043, 6.072], [0.563, 0.326, 0.894], [4.958, 9.213, 10.816], [10.028, 2.686, 9.625], [2.819, 9.293, 7.321], [8.651, 0.098, 5.726], [8.508, 2.18, 7.472], [5.701, 5.951, 4.135], [4.801, 7.334, 1.838], [3.282, 5.116, 1.122], [7.708, 2.639, 0.844], [2.835, 6.192, 6.818], [0.251, 3.79, 7.655], [1.542, 7.818, 2.018], [3.448, 1.933, 1.63], [10.344, 9.029, 7.839], [5.821, 3.424, 2.676], [9.469, 8.15, 10.071], [6.434, 1.213, 4.637], [2.243, 2.075, 6.502], [2.858, 10.162, 1.517], [1.645, 5.909, 9.966], [5.054, 5.208, 8.361], [9.977, 9.152, 1.564], [6.795, 9.03, 8.487], [0.981, 2.432, 3.222], [5.868, 5.059, 0.502], [10.593, 10.497, 3.95], [10.172, 7.159, 3.548], [10.006, 6.401, 7.734], [7.351, 3.583, 9.427], [7.059, 8.677, 3.764], [1.0, 8.137, 5.423], [3.999, 7.068, 9.97], [8.899, 2.073, 3.461], [4.884, 7.914, 5.888], [3.58, 4.242, 3.502], [4.863, 0.392, 7.419], [3.557, 0.333, 9.606], [1.252, 1.102, 9.021], [9.854, 5.158, 10.548], [7.021, 6.204, 6.58], [4.445, 3.099, 10.273], [6.288, 1.132, 9.837], [7.663, 6.326, 9.317], [1.545, 3.081, 0.273], [2.574, 3.931, 8.6], [8.551, 8.318, 6.113], [0.782, 5.078, 2.456], [4.6, 9.73, 4.264], [8.611, 0.132, 0.302]], "Y": [[10.046, 6.906, 1.223], [6.238, 7.317, 10.61]], "Zr": [[2.1, 4.274, 6.602], [5.11, 2.94, 4.566], [5.703, 2.348, 0.87], [2.218, 1.117, 0.089], [10.104, 3.733, 3.614], [3.05, 8.241, 0.482], [2.68, 0.42, 7.722]]}}, "run_times": ["melt and quench on the learned potential PET-MAD-S 1.6 (with VASP's single points, to correct its pressure), 6 runs (98 to 101 atoms): 4,536 to 7,213 s each on 4 vCPUs (AMD EPYC, Intel Xeon).", "r²SCAN+rVV10 relaxation in VASP, 6 runs (98 to 101 atoms): 304 to 1,613 s each on 16 vCPUs (AMD EPYC, Intel Xeon).", "r²SCAN response to a field in VASP, 4 runs (98 to 101 atoms): 1,462 to 2,924 s each on 16 vCPUs (AMD EPYC, Intel Xeon).", "r²SCAN+rVV10 force constants in VASP, 4 runs (98 to 101 atoms): 642 to 1,042 s each on 16 vCPUs (AMD EPYC, Intel Xeon).", "r²SCAN+rVV10 elastic constants in VASP, 6 runs (98 to 101 atoms): 1,309 to 3,259 s each on 16 vCPUs (AMD EPYC, Intel Xeon).", "HSE06 levels in VASP, 4 runs (98 to 101 atoms): 225 to 571 s each on 16 vCPUs (AMD EPYC, Intel Xeon).", "r²SCAN optical spectrum in VASP, 4 runs (98 to 101 atoms): 940 to 1,260 s each on 16 vCPUs (AMD EPYC)."]}